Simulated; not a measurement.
{"formula": "Sr3Co2TiO9", "space_group": "C2", "property": "orbital make-up of the electronic states", "method": {"name": "r²SCAN+U (U = 2.3 eV on Co and 1.4 eV on Ti), with Löwdin's projections of the states", "program": "our DFT code", "known_error": "In our tests on eleven compounds of Cr to Ni, VASP's U, which acts on other orbitals than our DFT code's, gave the d states 1 to 9 points more of the valence edge, in one made the lowest empty state another band's, and moved the d states' centre up by up to 0.4 eV and the anion's p down by up to 0.6 in the five where those were compared, while another choice of orbitals often changes a share by 10 to 60% of itself."}, "notes": ["Our DFT code projects the states on free atoms' orbitals, made orthogonal by Löwdin's method, and our own script averages over energy, so counts and shares are approximate.", "A shell's centre is the mean energy of the middle 80% of its filled states, over all its element's atoms, and its marks are the means around their 10% and 90% points. Its count includes its share of the bonds, so a formally empty shell has one too.", "What a shell has below the lowest energy that is counted, as in the 2s bands of N, O and F, is left out, so its count can be short.", "Energies are from the Fermi level, and states are counted down to −12 eV. A shell may have gaps between its marks, so its centre is a mean and needn't be a level. Weight in a distant band can pull a mark far out, and the centre too.", "The U lowers the filled states of the shell that it acts on and raises the empty ones, so these figures depend on its size.", "Densities of states are of both spins, and are converged to about 5%, except beside narrow peaks and in dips. Those at the Fermi level are averaged over about 0.1 eV, so beside a steep edge they take in its tail.", "The rest of the states lies in shells that aren't named, such as most elements' outer s, or in no orbital, as between the atoms. Most metals' empty p shells aren't projected on, so their neighbours' counts and shares take in part of that weight.", "The empty d shell of Sr is projected on for the shares, and not for the counts.", "The d shell of Sr is wide enough to take in part of the neighbours' states, so its weight at the Fermi level can be too high.", "The remaining notes are on the crystal's structure and ground state.", "r²SCAN+U can choose the wrong magnetic order, or give one to a crystal that really has none.", "With a U, an order of the d orbitals can distort a crystal far more than it really does."], "caution": "The crystal's structure or ground state is in some doubt; see the notes after the results.", "values": {"filled_shells": {"Co 3d": {"electrons_per_atom": 6.8, "centre_eV": -4.83, "lower_mark_eV": -6.8, "upper_mark_eV": -1.4}, "Ti 3d": {"electrons_per_atom": 2.0, "centre_eV": -3.23, "lower_mark_eV": -4.9, "upper_mark_eV": -1.5}, "O 2p": {"electrons_per_atom": 5.1, "centre_eV": -2.35, "lower_mark_eV": -5.0, "upper_mark_eV": -0.6}}, "states_at_the_fermi_level_per_eV_per_atom": 0.088, "mean_states_per_eV_per_atom_in_ranges_from_the_fermi_level": {"−1.5 to 0 eV": 0.85, "−0.3 to 0 eV": 0.39, "0 to 0.3 eV": 0.048, "0 to 1.5 eV": 0.23}, "shares_at_the_fermi_level_percent": {"O 2p": 87, "Co 3d": 9, "Sr 4d": 1, "Ti 3d": 1, "the rest": 2}, "states_at_the_fermi_level_per_eV_per_atom_of_its_element": {"Sr 4d": 0.005, "Co 3d": 0.058, "Ti 3d": 0.015, "O 2p": 0.13}}, "structure": {"cell": {"a": 9.523, "b": 5.466, "c": 6.691, "beta": 91}, "sites": [["Sr", "2a", 0, 0, 0], ["Sr", "4c", 0.1655, 0.4964, 0.3301], ["Co", "4c", 0.1671, 0.4962, 0.8332], ["Ti", "2b", 0, 0.0031, 0.5], ["O", "2a", 0, 0.5157, 0], ["O", "4c", 0.0845, 0.2282, 0.6697], ["O", "4c", 0.0913, 0.7212, 0.6675], ["O", "4c", 0.1626, 0.9815, 0.3317], ["O", "4c", 0.2448, 0.2803, 0.0006]], "relaxed_in": "r²SCAN+U (U = 2.3 eV on Co and 1.4 eV on Ti)", "starting_structure": "a calculated one from the Alexandria database"}, "ground_state": {"method": "r²SCAN+U", "program": "our DFT code", "energy_above_hull_meV_per_atom": 50, "magnetic_order": "ferromagnetic"}, "notes_on_the_results": {"notes": ["Within 1.5 eV of the Fermi level the density of states, per eV and atom and averaged over about 0.1 eV, is highest (1.05) at −1.00 eV. It stays above half of that from −2.33 to −0.23 eV, which reaches beyond those 1.5 eV. Within 1.5 eV of the Fermi level it is lowest (0.044) at +0.15 eV.", "The remaining notes are on the crystal's structure and ground state.", "The crystal's relaxation began in space group P-3m1 with 15 atoms in the primitive cell, and didn't keep that symmetry.", "The electrons with a U may settle in several states, and this is the lowest that a search found in this cell.", "The crystal comes out as a metal with its U, which suits insulators: a U favours moments, and an order of charges or orbitals that would open a gap can be missed."]}, "run_times": {"this_property": ["Our DFT code, r²SCAN+U single point with density of states, 2 runs (15 atoms, 384 k-points, 1,960-point k-mesh for the density of states, spin-polarised): 3.1 to 3.7 min each on 16 vCPUs (AMD EPYC).", "Of these, the runs added for the analysis of the shells (methods run: r²SCAN+U) used 59 vCPU-minutes.", "Of these, the runs added for the analysis of the Fermi level (methods run: r²SCAN+U) used 50 vCPU-minutes.", "A calculation may also rest on runs that weren't added for it."]}}